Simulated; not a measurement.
{"reaction": "NbF4Cl → NbF4 + Cl", "what": "Loss of Cl from chlorotetrafluoroniobium as a radical, in the gas", "about": "Each species is calculated as one uncharged molecule in vacuum, in its lowest form found, whatever its form in a real solid, liquid or vapour. Molecules are chosen to fill series, and some have never been made.", "series": ["Loss of Cl from MF4Cl as a radical, in the gas", "Loss of X from NbF4X as a radical, in the gas"], "method": {"program": "The DFT code, in Gaussian basis sets, with all electrons and scalar relativity (X2C).", "structures": "Shapes, conformers and spins were searched with the learned potential OrbMol-v2. The lowest few of each spin were then relaxed in PBE0-D3(BJ), which also gave the harmonic vibrations. That used x2c-TZVPPall on C and H, and the energies' basis on other atoms.", "energies": "Single points on those structures, each with a search for lower electronic states, in x2c-TZVPPall (quadruple zeta from K on) with added diffuse functions, and with no counterpoise correction. Open shells are unrestricted, and so is a singlet where that lowers it. Each species has the spin that is lowest in ωB97M-V, which is the main method. ωB97M(2) is a double hybrid. Its second-order term can fail badly for a partly filled d shell, above all in the first row.", "CCSD(T)": "On restricted Hartree–Fock orbitals, in x2c-TZVPPall, plus MP2's change on going to x2c-QZVPPall with added diffuse functions. Hf to Hg instead have cc-pwCVTZ-PP and cc-pwCVQZ-PP, with core potentials. The valence is correlated, with any shells just under it, and the rest is frozen. It isn't extrapolated to a complete basis.", "thermal_terms": "An ideal gas at 1 bar, of rigid rotors with PBE0-D3(BJ)'s unscaled harmonic vibrations. The entropy of modes under about 100 cm⁻¹ is damped by Grimme's formula. Only one conformer counts, so entropies and free energies of floppy molecules are rough. All the methods share these terms, and the spin–orbit shift.", "charges_and_bond_orders": "Intrinsic charges and spin populations come from the DFT code's own form of intrinsic atomic orbitals, and bond orders are Wiberg–Mayer indices in similar orbitals.", "spin_orbit_coupling": "Its shift is that of self-consistent two-component PBE0, in a triple-zeta basis with spin–orbit core potentials on heavy atoms. A light degenerate radical has its first-order lowering instead, and a free F, Cl or Br atom has its hydride's shift plus that lowering (an atom's from the DFT code's built-in PBE atom)."}, "check_against_measurements": "This reaction counts as unchecked, as the check had too few cases like it. On 30 measured transition metals' bond enthalpies (nearly all to F, Cl or methyl, and none of them to Zr or Hf), ωB97M-V is off by a mean of 18 kJ/mol (4.8%), and passes the marks that were set beforehand.", "check_of_the_search": "Of 139 random reactions that were searched again, with 2.5 times the effort and other random starts, 0 of 263 species and 2 of 32 saddles came out over 4 kJ/mol lower. The largest fall in a barrier was 41 kJ/mol (13%). The reaction enthalpies moved by a mean of 0.1 kJ/mol (0.04%). That leaves out 1 whose repeat hadn't ended.", "products_less_reactants": {"enthalpy_at_298_K_kJ_per_mol": {"ωB97M-V": 346.4, "PBE0-D3(BJ)": 351.9, "r²SCAN-D4": 377.7, "ωB97M(2)": 354.0, "CCSD(T)": 346.3}, "agreement": "The 5 values agree on its sign. They span 31 kJ/mol, or 9% of ωB97M-V's.", "its_parts_kJ_per_mol": {"ωB97M-V electronic energy": 353.2, "spin–orbit shift": -3.8, "PBE0-D3(BJ) zero-point energy": -5.8, "heating to 298 K": 2.9}, "PBE0-D3(BJ)_entropy_at_298_K_J_per_mol_K": 138, "ωB97M-V_Gibbs_energy_at_1_bar_kJ_per_mol": {"298 K": 305, "500 K": 277, "700 K": 248}, "D3(BJ)_dispersion's_part_of_PBE0's_value_kJ_per_mol": 5.7}, "the_broken_bond_in_PBE0-D3(BJ)": {"ligand": "Cl", "distances_Å": {"Nb–Cl": 2.256}, "bond_order": 1.06, "relaxed_force_constant_N_per_m": 266, "ligand's_intrinsic_charge_e": -0.27, "ligand's_Bader_charge_e": -0.49, "electronic_energy_to_part_the_unrelaxed_fragments_kJ_per_mol": 442, "their_relaxation_afterwards_kJ_per_mol": {"the rest": -83, "the ligand": 0}}, "ceilings_on_the_rate": {"method": "A rough ceiling, as no path was searched: the equilibrium constant, times the rate at which the two products would rejoin if every collision of hard spheres 5 Å across did so, and at most kT/h. A barrier to rejoining, a change of spin or the need to line up makes the real rate lower, perhaps by powers of ten. It's the forward rate alone, in the high-pressure limit, so a small molecule at a reactor's pressure can be far slower, and a surface far faster. The rates aren't checked against measurements, and an error of 10 kJ/mol changes one 8-fold at 300 °C. The methods share their entropies, whose error can be tenfold too, and isn't in the spread.", "200 °C": {"log10_of_the_rate_per_s": {"ωB97M-V": -21.1, "PBE0-D3(BJ)": -21.7, "r²SCAN-D4": -24.6, "ωB97M(2)": -22.0, "CCSD(T)": -21.1}, "spread_across_methods_in_powers_of_ten": 3.5, "in_ωB97M-V": {"set_by": "the products' parting", "ΔH_kJ_per_mol": 347, "log10_of_the_prefactor_of_exp(−ΔH/RT)_per_s": 17.1}}, "300 °C": {"log10_of_the_rate_per_s": {"ωB97M-V": -14.5, "PBE0-D3(BJ)": -14.9, "r²SCAN-D4": -17.3, "ωB97M(2)": -15.1, "CCSD(T)": -14.4}, "spread_across_methods_in_powers_of_ten": 2.9, "in_ωB97M-V": {"set_by": "the products' parting", "ΔH_kJ_per_mol": 347, "log10_of_the_prefactor_of_exp(−ΔH/RT)_per_s": 17.1}}, "400 °C": {"log10_of_the_rate_per_s": {"ωB97M-V": -9.8, "PBE0-D3(BJ)": -10.2, "r²SCAN-D4": -12.2, "ωB97M(2)": -10.3, "CCSD(T)": -9.8}, "spread_across_methods_in_powers_of_ten": 2.4, "in_ωB97M-V": {"set_by": "the products' parting", "ΔH_kJ_per_mol": 346, "log10_of_the_prefactor_of_exp(−ΔH/RT)_per_s": 17.1}}}, "species": [{"species": "NbF4Cl", "name": "chlorotetrafluoroniobium", "formula": "ClF4Nb", "spin": "singlet", "starts_relaxed": {"by the learned potential": 16, "by DFT, until clearly higher": 4}, "in_PBE0-D3(BJ)": {"bonds_to_the_centre": [{"ligand": "F", "count": 2, "distances_Å": {"Nb–F": 1.861}, "bond_order": 0.82, "relaxed_force_constant_N_per_m": 424, "ligand's_intrinsic_charge_e": -0.46}, {"ligand": "F", "count": 2, "distances_Å": {"Nb–F": 1.832}, "bond_order": 0.88, "relaxed_force_constant_N_per_m": 446, "ligand's_intrinsic_charge_e": -0.42}, {"ligand": "Cl", "count": 1, "distances_Å": {"Nb–Cl": 2.256}, "bond_order": 1.06, "relaxed_force_constant_N_per_m": 266, "ligand's_intrinsic_charge_e": -0.27}], "angles_degrees": {"Cl–Nb–F": [95, 117], "F–Nb–F": [88, 127, 170]}, "centre's_charge_e": {"intrinsic": 2.02, "Bader": 2.98}, "dipole_moment_D": 0.84, "highest_filled_level_eV": -10.54, "orbital_gap_eV": 6.91, "zero_point_energy_kJ_per_mol": 27.4, "entropy_at_298_K_J_per_mol_K": 364, "strongest_harmonic_infrared_bands_[cm⁻¹,km/mol]": [[197, 20], [215, 14], [447, 88], [700, 336], [732, 330]], "atoms_Å": "Nb 0.000 0.000 0.000; F -0.561 0.555 1.686; F 0.784 -0.731 -1.522; F -0.506 -1.698 0.468; F 1.610 0.801 0.353; Cl -1.515 1.232 -1.129"}}, {"species": "NbF4", "name": "niobium tetrafluoride", "formula": "F4Nb", "spin": "doublet", "⟨S²⟩_in_ωB97M-V": 0.751, "starts_relaxed": {"by the learned potential": 16, "by DFT, until clearly higher": 6}, "in_PBE0-D3(BJ)": {"bonds_to_the_centre": [{"ligand": "F", "count": 4, "distances_Å": {"Nb–F": 1.856}, "bond_order": 0.85, "relaxed_force_constant_N_per_m": 442, "ligand's_intrinsic_charge_e": -0.47}], "angles_degrees": {"F–Nb–F": [100, 130]}, "centre's_charge_e": {"intrinsic": 1.89, "Bader": 2.62}, "centre's_intrinsic_spin_population": 0.93, "dipole_moment_D": 0.0, "highest_filled_level_eV": -6.53, "orbital_gap_eV": 3.97, "zero_point_energy_kJ_per_mol": 21.6, "entropy_at_298_K_J_per_mol_K": 336, "strongest_harmonic_infrared_bands_[cm⁻¹,km/mol]": [[164, 59], [657, 118], [711, 485]], "atoms_Å": "Nb 0.000 0.000 0.000; F 0.040 1.350 -1.274; F -0.853 -0.076 1.647; F 1.773 0.017 0.551; F -0.960 -1.292 -0.924"}}, {"species": "Cl", "name": "chlorine atom", "formula": "Cl", "smiles": "[Cl]", "spin": "doublet", "⟨S²⟩_in_ωB97M-V": 0.752}], "run_times": ["search over shapes, conformers and spins, with the learned potential OrbMol-v2, 2 runs (5 to 6 atoms): 16 to 20 s each on 4 vCPUs (AMD EPYC).", "PBE0-D3(BJ) relaxations and vibrations, in the DFT code, 3 runs (1 to 6 atoms): 5 to 573 s each on 4 vCPUs (AMD EPYC, Intel Xeon).", "single points in four functionals, with PBE0's charges and bond orders, in the DFT code, 3 runs (1 to 6 atoms): 7 to 77 s each on 4 vCPUs (AMD EPYC, Intel Xeon).", "PBE0 single points without and with spin–orbit coupling, in the DFT code, 3 runs (2 to 6 atoms): 3 to 21 s each on 4 vCPUs (AMD EPYC).", "CCSD(T) in a triple-zeta basis, and MP2 in a quadruple-zeta one, in the DFT code, 2 runs (5 to 6 atoms): 75 to 115 s each on 8 vCPUs (AMD EPYC).", "CCSD(T) in a triple-zeta basis, and MP2 in a quadruple-zeta one, in the DFT code (1 atoms): 4 s on 4 vCPUs (AMD EPYC).", "PBE0-D3(BJ) single points of the two unrelaxed fragments, in the DFT code (5 atoms): 12 s on 4 vCPUs (AMD EPYC)."]}